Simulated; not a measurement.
{"formula": "K4SnO4", "space_group": "P-1", "property": "point defect", "of": {"defect": "Sb on Sn's site"}, "method": {"name": "DD-RSH-CAM supercell at one k-point, with the atoms held where r²SCAN left them after a search in PBEsol, and corrected for its size", "program": "VASP 6.6.1, with our DFT code for the band gap and the permittivities, and pydefect 0.10.1 for the correction", "known_error": "Seventeen donors' levels were 0.19 eV from measured ones on average, but the six deeper than 0.1 eV were 0.4 off and the worst 1.7."}, "notes": ["Charges from +1 to −1 were calculated, in a supercell of 54 atoms whose images lie 10.7 Å apart. There, at one mean-value k-point, away from Γ, VASP relaxed twelve defect structures with PBEsol, and then, with r²SCAN, the best at each charge that the defect held. A relaxation stops, often at its first step in the second functional, once it is predicted to gain under 4 meV more in the first or 8 meV in the second, and that gain is counted. One that runs out of steps may have up to 50 meV left. The size correction (after Kumagai and Oba) uses a static permittivity of 6.7 to 8.1 by axis.", "Only the nearest neighbours are listed, so longer bonds may be left out.", "In our tests on nine oxides of Zn, Cd or main-group metals, DD-RSH-CAM's gap was always wider than the measured one, by 0.7 eV on average. So this gap may be too wide, and levels may lie nearer one edge or both than is given.", "The remaining notes are on the crystal's structure and ground state.", "The gap in r²SCAN is typically 20 to 30% too narrow, by our tests."], "caution": "Some of these results are doubtful; see the notes after them.", "structure": {"cell": {"a": 6.502, "b": 6.516, "c": 9.736, "alpha": 71.77, "beta": 79.76, "gamma": 67.15}, "sites": [["K", "2i", 0.2224, 0.4604, 0.1157], ["K", "2i", 0.2417, 0.2622, 0.5258], ["K", "2i", 0.2573, 0.9129, 0.3314], ["K", "2i", 0.2746, 0.0112, 0.9409], ["Sn", "2i", 0.2785, 0.6549, 0.7467], ["O", "2i", 0.0327, 0.7964, 0.8787], ["O", "2i", 0.1324, 0.66, 0.585], ["O", "2i", 0.4641, 0.3419, 0.8544], ["O", "2i", 0.4679, 0.8468, 0.6921]], "relaxed_in": "r²SCAN", "starting_structure": "a measured one from the Crystallography Open Database"}, "values": {"host_band_gap_eV": 6.39, "stable_charges": null, "transition_levels": [{"charges": "+1/-1", "above_valence_band_eV": null, "below_conduction_band_eV": null}]}, "ground_state": {"method": "r²SCAN", "program": "our DFT code", "energy_above_hull_meV_per_atom": 0, "magnetic_order": "none"}, "notes_on_the_results": {"notes": ["VASP then ran DD-RSH-CAM on two of the defect's structures and on the perfect cell, with the atoms held. Those are the states that were stable in r²SCAN or might become so, and the hybrid hasn't tested any other charge. The valence-band top is the perfect cell's highest level, moved by r²SCAN's step from its k-point to the true top, and the gap of 6.4 eV is DD-RSH-CAM's by our DFT code. These values leave out spin–orbit coupling, which hardly changes the ground state's gap. DD-RSH-CAM's share of exact exchange falls from 100% at short range to 37% at long range, which is the inverse of the crystal's electronic permittivity, and is half way between at 0.4 Å.", "As the Fermi level rises through the gap, the defect's charge seems to go from +1 to −1. (+1/−1) isn't settled: at a charge of 0, the search for a trapped electron found only one that has at most a quarter of its orbital on any one atom, and whose depth this method can't give. Such a carrier can still be a small polaron that one atom shares with its neighbours. By r²SCAN or r²SCAN+rVV10, with the self-interaction taken out, most that we examined had over two thirds of their orbital on seven atoms. Whatever that state's energy, the charges +1 and −1 cross 5.62 eV above the valence-band top and 0.78 eV below the conduction-band bottom, so the donor level is at least that deep. The charge of −1 may not be stable at all, since the state at a charge of 0 may lie lower.", "Counting from the valence-band top, the study from r²SCAN's energies, in HSE06's gap of 4.0 eV, has (+1/−1) unsettled at 3.50 eV. Not all of that study's levels are settled.", "At a charge of +1, it has 4 O at 1.89 Å, where Sn had 4 O at 1.98 Å. At a charge of −1, it has 4 O at 1.99 to 2.17 Å, where Sn had 4 O at 1.98 Å, and lies 0.3 Å off the site, and one O atom has moved 1.4 Å off its site.", "At a charge of −1, DD-RSH-CAM leaves a force of 2.2 eV/Å, net of any in the perfect cell, on an atom, so that state might gain up to some tenths of an eV by relaxing."]}, "run_times": {"this_property": ["Our DFT code, r²SCAN DFPT permittivity and Born charges with their ground state (18 atoms, 32 k-points, further k-points of its own for the field's response): 27 s on 16 vCPUs (Intel Xeon).", "Our DFT code, RPA@r²SCAN dielectric matrix at one q-point with its ground state (18 atoms, 4 k-points, 1,503 empty bands, 150 eV screening cutoff): 59 s on 16 vCPUs (AMD EPYC).", "Our DFT code, DD-RSH-CAM single point (18 atoms, 32 k-points): 3.1 min on 16 vCPUs (Intel Xeon).", "Our DFT code, DD-RSH-CAM's screened stand-in single point with band energies (18 atoms, 32 k-points, bands at 1 k-point): 3.6 min on 16 vCPUs (AMD EPYC).", "Our DFT code, r²SCAN single point (18 atoms, 32 k-points): 11 s on 4 vCPUs (AMD EPYC 9R14).", "Our DFT code, HSE06 single point with band energies (18 atoms, 32 k-points, bands at 1 k-point): 6.8 min on 16 vCPUs (AMD EPYC).", "Our DFT code, r²SCAN single point with band energies (18 atoms, 60 k-points, bands at 4 k-points): 9 s on 16 vCPUs (AMD EPYC).", "Our DFT code, r²SCAN DFPT Γ-point phonons, permittivity and Born charges with their ground state (18 atoms, 32 k-points, further k-points of its own for the field's response): 52 s on 16 vCPUs (AMD EPYC).", "pydefect, finite-size charge corrections, 18 runs: 2 to 3 s each on 4 vCPUs, summing to 38 s.", "Its runs, timed or not, include those on the perfect crystal, and the semilocal search for the defect's structures."]}}